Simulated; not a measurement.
{"formula": "Sr2AgAu6Al", "space_group": "C2/m", "property": "Mössbauer parameters", "of": {"nucleus": "197Au"}, "method": {"name": "r²SCAN", "program": "dft", "known_error": "Those of linear gold(I) were 11 to 38% too small, and those of square-planar gold(III) up to 1.9 mm/s off, most of all where the measured one is near zero."}, "notes": ["Spin–orbit coupling is left out, which can move the gradients at and beside Au. In our tests it moved some heavy elements' by next to nothing, and Bi's in Bi₂Se₃ by over half.", "The line was fitted to shifts from −1.47 to +2.45 mm/s, so one outside that range may be further off."], "structure": {"cell": {"a": 12.58, "b": 5.514, "c": 9.058, "beta": 131.25}, "sites": [["Sr", "4i", 0.2659, 0, 0.8152], ["Ag", "2a", 0, 0, 0], ["Au", "4i", 0.2505, 0, 0.387], ["Au", "8j", 0.0051, 0.248, 0.2699], ["Al", "2d", 0, 0.5, 0.5]], "relaxed_in": "r²SCAN", "starting_structure": "a calculated one from the Alexandria database"}, "values": {"sites": {"Au1": {"isomer_shift_mm_per_s": null, "quadrupole_splitting_mm_per_s": -2.52, "Vzz_1e21_V_per_m2": -23.5, "asymmetry": 0.28, "Vzz_axis": "at 28° to its shortest bond (to Al)"}, "Au2": {"isomer_shift_mm_per_s": null, "quadrupole_splitting_mm_per_s": -2.71, "Vzz_1e21_V_per_m2": -25.5, "asymmetry": 0.13, "Vzz_axis": "at 39° to its shortest bond (to Al)"}}}, "ground_state": {"method": "r²SCAN", "program": "dft", "energy_above_hull_meV_per_atom": 80, "magnetic_order": "none"}, "notes_on_the_results": {"notes": ["The parameters are for atoms at rest. Velocities are for the γ ray of 77.3 keV. The splitting has the sign of eQVzz, for the ground level's tabulated quadrupole moment Q of +547 mb (Stone, IAEA, INDC(NDS)-0833, 2021). A site's number counts its element's sites in the structure's order.", "At Au1 the isomer shift comes out as +4.25 mm/s.", "At Au2 the isomer shift comes out as +3.80 mm/s.", "By Löwdin's projections in the DFT code, Au1's d orbitals hold 9.73 electrons, and dxy + dx²−y² − (dxz + dyz)/2 − dz² is +0.05, with z along the axis of Vzz; Au2's d orbitals hold 9.70 electrons, and dxy + dx²−y² − (dxz + dyz)/2 − dz² is +0.06, with z along the axis of Vzz. These counts move charge from anions to cations, so they compare only between sites with like neighbours, and to about 0.03 electron. A positive imbalance makes Vzz more positive, but uneven p orbitals, which aren't counted, often outweigh it.", "The isomer shift is against a source in Pt, from the density at the nucleus by a straight line that is fitted to the measured shifts of 12 sites. It misses those by nearly a fifth of their range, so the shift isn't given as a value."]}, "run_times": {"this_property": ["r²SCAN single point with electric field gradients (10 atoms, 1,944 k-points): 1.8 min on 16 vCPUs (Intel Xeon).", "r²SCAN single point with electric field gradients on a coarser k-mesh as a check (10 atoms, 864 k-points): 2.3 min on 4 vCPUs (Intel Xeon).", "r²SCAN single point (10 atoms, 384 k-points): 16 s on 16 vCPUs (AMD EPYC).", "Together these used 41 vCPU-minutes."]}}